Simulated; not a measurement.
{"formula": "Sr2AlNbO6", "space_group": "Fm-3m", "property": "relaxed structure and formation energy", "method": {"name": "r²SCAN", "program": "dft", "known_error": "On oxides and halides in our tests, it missed measured formation enthalpies by 0.07 eV per atom and volumes by 1% on average. Its competing phases and elements may have used any of our builds. Put on one zero, their energies agreed within 0.13 meV per atom in nine of ten, but about one magnetic run in fifty ended in another state."}, "notes": ["A learned potential took the relaxation's first steps, and DFT finished it. No distortion of lower symmetry was looked for, except any that an order of spins or orbitals brings, so the crystal may be unstable against one.", "The hull is built from a list of measured and predicted phases of these elements, in the same method. Most of those were relaxed by a learned potential and then loosely by DFT, which in a few left the potential's cell as it was.", "In our tests the cohesive energies of 22 transition metals missed by 0.4 eV per atom on average, and a compound carries its elements' errors in proportion.", "The formation energy is relative to fcc Sr (ferromagnetic in r²SCAN, unlike the real metal; the moments lower that metal by about 8 meV per Sr atom), fcc Al, bcc Nb and O₂ molecules.", "Our list of phases has no other structure of this formula, so none was compared.", "The relaxed crystal is itself among the listed phases, one from the Materials Project.", "In a wide-gap oxide of Ti, V, Nb, Ta, Mo or W, the gap in r²SCAN is typically 0 to 15% below the measured edge of absorption, by our tests."], "values": {"formation_energy_eV_per_atom": -3.295, "energy_above_hull_meV_per_atom": 0, "cohesive_energy_eV_per_atom": 6.36, "band_gap_eV": 3.5, "gap_is_direct": true, "least_direct_gap_eV": 3.5, "density_g_per_cm3": 5.5, "volume_Å3_per_atom": 11.81, "magnetic_order": "none", "dimensions_of_bonding": 3, "is_polar": false, "nearest_neighbours_Å": {"Al–O": 1.91, "Nb–O": 1.98, "Sr–O": 2.75}, "neighbours": {"Sr": "12 O at 2.75 Å [SrO₁₂ cuboctahedron]", "Al": "6 O at 1.91 Å [AlO₆ octahedron]", "Nb": "6 O at 1.98 Å [NbO₆ octahedron]", "O": "1 Al at 1.91 Å, 1 Nb at 1.98 Å (Al–O–Nb 180°) and 4 Sr at 2.75 Å"}, "shortest_distances_of_other_pairs_Å": {"Sr–Al": 3.37, "Sr–Nb": 3.37, "Sr–Sr": 3.89, "Al–Nb": 3.89}, "lowest_mixture_of_other_formulas": [{"formula": "Sr5Nb4O15", "space_group": "P-3c1", "share_of_atoms": 0.6, "formation_energy_eV_per_atom": -3.215, "structure_is_from": "the Materials Project"}, {"formula": "Sr3Al4O9", "space_group": "P-1", "share_of_atoms": 0.4, "formation_energy_eV_per_atom": -3.296, "structure_is_by_analogy": true}], "energy_above_that_mixture_meV_per_atom": -47}, "structure": {"cell": {"a": 7.787}, "sites": [["Sr", "8c", 0.25, 0.25, 0.25], ["Al", "4a", 0, 0, 0], ["Nb", "4b", 0.5, 0.5, 0.5], ["O", "24e", 0.2455, 0, 0]], "relaxed_in": "r²SCAN", "before_relaxation": {"source": "a calculated one from the Alexandria database", "space_group": "I4/m", "cell": {"a": 5.567, "c": 7.889}, "sites": [["Sr", "4d", 0, 0.5, 0.25], ["Al", "2a", 0, 0, 0], ["Nb", "2b", 0, 0, 0.5], ["O", "4e", 0, 0, 0.2447], ["O", "8h", 0.2305, 0.2588, 0]]}}, "notes_on_the_results": {"notes": ["The crystal's relaxation began in space group I4/m with 10 atoms in the primitive cell, and ended within 0.03 Å of the higher symmetry of space group Fm-3m.", "Through its 12 O, Sr shares faces with 6 Sr, 4 Al and 4 Nb, and corners with 12 Sr. Through its 6 O, Al shares faces with 8 Sr, and corners with 6 Nb. Through its 6 O, Nb shares faces with 8 Sr, and corners with 6 Al.", "No moments survive from a start with parallel spins.", "The band gap is direct, at Γ."]}, "run_times": {"relaxation_and_ground_state": ["The learned potential PET-MAD, first guess at the structure, which DFT may not use (10 atoms): 10 s on 4 vCPUs (Intel Xeon).", "r²SCAN single point (10 atoms, 4×4×4 k-mesh, spin-polarised): 8 s on 4 vCPUs (AMD EPYC).", "r²SCAN relaxation (10 atoms, 4×4×4 k-mesh, 7 steps): 11 s on 4 vCPUs (AMD EPYC).", "r²SCAN relaxation (10 atoms, 7×7×7 k-mesh, 2 steps): 7 s on 16 vCPUs (AMD EPYC).", "r²SCAN single point with band energies, 2 runs (10 atoms, 4×4×4 k-mesh): 8 s (bands at 4 k-points) and 14 s (bands at 83 k-points) on 4 vCPUs (AMD EPYC).", "Together these used 5.3 vCPU-minutes."]}}